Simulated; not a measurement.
{"formula": "RhTe6I3", "space_group": "R-3c", "property": "doping limits", "method": {"name": "r²SCAN+rVV10 supercells of the charged native defects, at one k-point, corrected for their size, and set against HSE06's band edges", "program": "VASP 6.6.1, with our DFT code for the band edges and the permittivity, and pydefect 0.10.1 for the correction", "known_error": "Where two crystals' limits differed by 0.75 eV or more, the one with the lower value had reached the higher measured carrier density in 26 of 26 p-type pairs, mostly against three oxides, and 36 of 47 n-type ones, and in wide gaps the limits can be too hopeful by 0.7 eV or more."}, "notes": ["A limit is the Fermi level at which the first of these native defects costs nothing, and says nothing of whether a dopant dissolves or is shallow. The growth may be as rich in I as the element is at 0 K, and isn't limited by the hot gas.", "The remaining notes are on the crystal's structure and ground state.", "Without spin–orbit coupling, a narrow gap in r²SCAN+rVV10 of a compound of Sb, Te, Hg or Tl can be too wide as well as too narrow.", "With spin–orbit coupling a gap in r²SCAN+rVV10 is usually too narrow, so it needn't be nearer the real one than the gap without."], "caution": "The crystal's structure or ground state is in some doubt; see the notes after the results.", "structure": {"cell": {"a": 15.436, "c": 9.989}, "sites": [["Rh", "6a", 0, 0, 0.25], ["Te", "36f", 0.0679, 0.1635, 0.095], ["I", "18e", 0.7319, 0, 0.25]], "relaxed_in": "r²SCAN+rVV10", "starting_structure": "a calculated one from the Materials Project"}, "values": {"host_band_gap_eV": 1.43, "p_type_limit_above_valence_band_eV": -0.02, "n_type_limit_below_conduction_band_eV": null, "growth_for_these_limits": "the best for each doping"}, "ground_state": {"method": "r²SCAN+rVV10", "program": "our DFT code", "energy_above_hull_meV_per_atom": 0, "magnetic_order": "none"}, "notes_on_the_results": {"notes": ["The limits are from vacancies of Rh, Te and I; interstitial Rh, Te and I; the antisites Rh on Te, Rh on I, Te on Rh, Te on I, I on Rh and I on Te. Net charges are in brackets, with any spin. The elements' usual charges are no guide here, so each is taken with its electrons paired at growing charges of both signs, up to one that is too great for it, and beyond 4 only as far as its ions' full charges lead. Unpaired electrons are tried where one of those states has a level for them. A listed state needn't be the defect's stable one anywhere in the gap, and at a high charge may include carriers that the host traps beside it. A defect that rebuilds its bonds in a way that wasn't calculated may cost less, which would make a limit too hopeful. The supercell has 60 atoms, and its images lie 10.0 Å apart. There, at one mean-value k-point, away from Γ, VASP relaxed 149 defect structures with PBEsol, and then, with r²SCAN+rVV10, each defect's best at each charge that it held. A relaxation stops, often at its first step in the second functional, once it is predicted to gain under 4 meV more in the first or 8 meV in the second, and that gain is counted. One that runs out of steps may have up to 50 meV left. The size correction (after Kumagai and Oba) uses a static permittivity of 14 to 43 by axis.", "Aligned by the mean electrostatic potential, HSE06's valence-band top lies 0.20 eV below r²SCAN+rVV10's, and its conduction-band bottom 0.12 eV above r²SCAN+rVV10's, whose gap is 1.10 eV with the supercell's settings. These values leave out spin–orbit coupling, which narrows the ground state's gap by 0.11 eV. The chemical potentials are bounded by the crystal's competing phases, calculated in our DFT code with r²SCAN+rVV10 at 0 K. Any lower form of its own formula is ignored.", "p-type limit: −0.02 eV, counted from the valence-band top into the gap, and so inside the band. Only with the Fermi level there would interstitial Rh (3+), interstitial Te (4+) and I on Te (+) cost nothing. By HSE06's edges that is too near the edge to tell whether p-type doping is hindered. This is in the growth that favours p-type doping most, with chemical potentials, counted from the elements at 0 K, of −1.20 eV for Rh, −0.12 eV for Te and −0.17 eV for I.", "In that growth, with the Fermi level at the valence-band top, the formation energies, in the order in which the donors would pin it, are 0.05 eV for interstitial Rh (3+), 0.06 eV for interstitial Te (4+), 0.02 eV for I on Te (+), 0.13 eV for interstitial Te (3+, spin 1/2), 0.10 eV for the Te vacancy (2+), 0.22 eV for interstitial Te (2+), 0.15 eV for the I vacancy (+), 0.50 eV for interstitial I (3+), 0.70 eV for Te on Rh (3+), 0.56 eV for interstitial I (2+, spin 1/2), 0.58 eV for Te on I (2+, spin 1/2), 0.62 eV for interstitial Rh (2+, spin 1/2), 0.66 eV for Te on Rh (2+, spin 1/2), 1.49 eV for Rh on I (4+), 0.40 eV for the Te vacancy (+, spin 1/2), 1.71 eV for I on Rh (4+), 0.44 eV for interstitial I (+), 1.36 eV for the Rh vacancy (3+), 1.65 eV for I on Rh (3+, spin 1/2), 0.61 eV for Te on I (+), 0.64 eV for Te on Rh (+), 1.95 eV for Rh on Te (3+), 0.70 eV for interstitial Te (+, spin 1/2), 1.47 eV for Rh on I (2+), 1.64 eV for the Rh vacancy (2+, spin 1/2), 1.83 eV for I on Rh (2+), 0.92 eV for interstitial Rh (+), 1.93 eV for Rh on Te (2+, spin 1/2), 1.88 eV for Rh on Te (+), 2.00 eV for the Rh vacancy (+), 2.05 eV for Rh on I (+, spin 1/2) and 2.25 eV for I on Rh (+, spin 1/2). Where a defect costs more at a greater charge, by these energies it never takes that charge with the Fermi level in the gap. Interstitial Rh (3+) has 2 Te at 2.53 to 2.61 Å and 3 I at 2.63 to 2.69 Å, and one I atom has moved 1.0 Å towards it.", "n-type limit: not settled, since the whole cell rearranged around interstitial Te (2−) and interstitial Te (4−), which might pin first. The structures that did settle put it at −0.06 eV or more, counted from the conduction-band bottom into the gap. Only with the Fermi level at that value would Te on I (−) cost nothing. This is with chemical potentials, counted from the elements at 0 K, of −1.13 eV for Rh, −0.16 eV for Te and −0.12 eV for I, in equilibrium with solid TeI₄ from the Materials Project and solid RhTe₂ (structure by analogy). The limit depends on how stable solid RhTe₂ really is, for which only a predicted structure was used.", "In that growth, with the Fermi level at the conduction-band bottom, the formation energies, in the order in which the acceptors would pin it, are 0.06 eV for Te on I (−), 0.16 eV for interstitial I (−), 0.55 eV for I on Te (3−), 0.71 eV for the Rh vacancy (3−), 0.56 eV for I on Te (2−, spin 1/2), 0.66 eV for the Te vacancy (2−), 0.90 eV for the I vacancy (2−, spin 1/2), 1.01 eV for the Rh vacancy (2−, spin 1/2), 0.50 eV for I on Te (−), 0.81 eV for the I vacancy (−), 2.64 eV for interstitial Rh (3−), 0.95 eV for the Te vacancy (−, spin 1/2), 2.08 eV for I on Rh (2−), 2.31 eV for interstitial Rh (2−, spin 1/2), 1.24 eV for the Rh vacancy (−), 1.27 eV for Rh on Te (−), 2.70 eV for Rh on I (2−), 1.44 eV for Te on Rh (−), 2.34 eV for interstitial Rh (−), 2.41 eV for I on Rh (−, spin 1/2) and 3.13 eV for Rh on I (−, spin 1/2). Where a defect costs more at a greater charge, by these energies it never takes that charge with the Fermi level in the gap. For interstitial I (3−) there is only a rough estimate from PBEsol, by which it would pin the Fermi level later. Te on I (−) has 2 Te at 2.87 Å and 2 I at 3.70 Å, where I had 2 Te at 3.09 Å and 2 I at 3.76 Å.", "The Te vacancy (4+), the Te vacancy (3+), the I vacancy (3+), the I vacancy (2+), interstitial Te (6+), interstitial Te (5+), Rh on I (3+), Te on I (3+), I on Te (3+) and I on Te (2+) are left out, since each doesn't hold that charge here, and takes electrons from the valence band or from distant atoms. The Te vacancy (4−), the Te vacancy (3−), the I vacancy (3−), Rh on Te (3−), Rh on Te (2−), Rh on I (4−), Rh on I (3−), Te on Rh (3−), Te on Rh (2−), Te on I (3−), Te on I (2−), I on Rh (4−), I on Rh (3−) and I on Te (5−) are left out, since each doesn't hold that charge here, and gives electrons to the conduction band or to distant atoms. Whether a defect holds a charge was tested only in PBEsol or r²SCAN, so a state that is left out might be held with the Fermi level between r²SCAN's band edge and HSE06's. The p-type limit lies beyond r²SCAN's own band edge, so such a state could pin the Fermi level sooner. A hole or an electron in a wide orbital that is made of a band's own states is taken to move with that band's edge from r²SCAN to HSE06. The formation energies above include that change, which is 0.40 eV for interstitial Te (4+), 0.20 eV for interstitial Te (3+, spin 1/2), 0.40 eV for interstitial I (3+), 0.20 eV for interstitial I (2+, spin 1/2), 0.40 eV for Rh on Te (3+), 0.20 eV for Rh on Te (2+, spin 1/2), 0.40 eV for Rh on I (4+), 0.40 eV for Te on Rh (3+), 0.20 eV for Te on Rh (2+, spin 1/2), 0.20 eV for Te on I (2+, spin 1/2), 0.40 eV for I on Rh (4+), 0.12 eV for the I vacancy (2−, spin 1/2), 0.25 eV for interstitial Rh (−) and 0.25 eV for interstitial Rh (3−).", "The remaining notes are on the crystal's structure and ground state.", "The ground state's band edges weren't searched for again with spin–orbit coupling, so its gap with that may be too wide."]}, "run_times": {"this_property": ["Our DFT code, r²SCAN single point, 2 runs (20 atoms): 26 s (3×3×3 k-mesh) and 47 s (4×4×4 k-mesh) on 4 vCPUs (AMD EPYC).", "Our DFT code, r²SCAN single point with band energies, 2 runs (20 atoms, 3×3×3 k-mesh): 15 s (bands at 25 k-points) and 18 s (bands at 37 k-points) on 16 vCPUs (AMD EPYC).", "Our DFT code, r²SCAN single point with band energies (20 atoms, 3×3×3 k-mesh, bands at 4 k-points): 22 s on 4 vCPUs (Intel Xeon).", "Our DFT code, HSE06 single point with band energies (20 atoms, 3×3×3 k-mesh, bands at 5 k-points): 4.5 min on 32 vCPUs (Intel Xeon).", "Our DFT code, r²SCAN DFPT Γ-point phonons, permittivity and Born charges with their ground state (20 atoms, 32 k-points, 250-point k-mesh for the density and further k-points of its own for the field's response): 5.4 min on 16 vCPUs (AMD EPYC).", "pydefect, finite-size charge corrections, 203 runs: 2 to 4 s each on 4 vCPUs, summing to 8.3 min.", "Its runs, timed or not, include those on the perfect crystal, and any on an element, but not those behind its hull of competing phases."]}}